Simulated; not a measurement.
{"formula": "La3Ni2Cu3", "space_group": "Cmcm", "property": "electric field gradients and quadrupole couplings", "method": {"name": "r²SCAN", "program": "our DFT code", "known_error": "In our tests on 74 crystals, 83 quadrupole couplings of various elements lay typically 10% from the measured ones, and within 25% four times in five, though small ones can be far off."}, "notes": ["The gradients are for atoms at rest. Vzz is the tensor's principal value of largest size. A coupling is the size of eQVzz/h, for the isotope's tabulated quadrupole moment Q (Stone, IAEA, INDC(NDS)-0833, 2021). A site's number counts its element's sites in the structure's order.", "The gradient at Ni is less sure than the known error says. In our repeats of gradients over 0.3 × 10²¹ V/m² that passed our other checks, our DFT code's and VASP's sizes differed by over a quarter at 17 of 48 sites of Ni and 12 of 44 of Ir, against 4% of all others."], "caution": "Some of these results are doubtful; see the notes after them.", "values": {"sites": {"La1": {"Vzz_1e21_V_per_m2": 5.13, "asymmetry": 0.85, "isotope": "139La", "quadrupole_coupling_size_MHz": 25.5, "highest_NQR_line_MHz": 5.05}, "La2": {"Vzz_1e21_V_per_m2": -3.15, "asymmetry": 0.4, "isotope": "139La", "quadrupole_coupling_size_MHz": 15.7, "highest_NQR_line_MHz": 3.3}, "Ni": {"Vzz_1e21_V_per_m2": -4.99, "asymmetry": 1.0, "isotope": "61Ni", "quadrupole_coupling_size_MHz": 19.5, "highest_NQR_line_MHz": 11.3}, "Cu1": {"Vzz_1e21_V_per_m2": -6.26, "asymmetry": 0.11, "Vzz_axis": "along c", "isotope": "63Cu", "quadrupole_coupling_size_MHz": 33.3, "highest_NQR_line_MHz": 16.7}, "Cu2": {"Vzz_1e21_V_per_m2": 5.96, "asymmetry": 0.23, "Vzz_axis": "at 88° to its shortest bond (to Ni)", "isotope": "63Cu", "quadrupole_coupling_size_MHz": 31.7, "highest_NQR_line_MHz": 16.0}}}, "structure": {"cell": {"a": 4.041, "b": 10.656, "c": 15.728}, "sites": [["La", "4c", 0, 0.0971, 0.25], ["La", "8f", 0, 0.3669, 0.0894], ["Ni", "8f", 0, 0.3289, 0.6184], ["Cu", "4c", 0, 0.8026, 0.25], ["Cu", "8f", 0, 0.084, 0.0539]], "relaxed_in": "r²SCAN", "starting_structure": "a calculated one from the Alexandria database"}, "ground_state": {"method": "r²SCAN", "program": "our DFT code", "energy_above_hull_meV_per_atom": 7, "magnetic_order": "none"}, "notes_on_the_results": {"notes": ["By Löwdin's projections, Cu1's d orbitals hold 9.71 electrons, and dxy + dx²−y² − (dxz + dyz)/2 − dz² is 0.00, with z along the axis of Vzz; Cu2's d orbitals hold 9.72 electrons, and dxy + dx²−y² − (dxz + dyz)/2 − dz² is 0.00, with z along the axis of Vzz. These counts move charge from anions to cations, so they compare only between sites with like neighbours, and to about 0.03 electron. A positive imbalance makes Vzz more positive, but uneven p orbitals, which aren't counted, often outweigh it.", "At La1, La2 and Ni, a coarser mesh of k-points may change the gradient by up to a quarter, or by 0.04 × 10²¹ V/m² where it is small.", "Where the asymmetry is near 1, Vzz's sign and axis say little."]}, "run_times": {"this_property": ["Our DFT code, r²SCAN single point with electric field gradients, 2 runs (16 atoms): 43 s (288 k-points) and 60 s (576 k-points) on 16 vCPUs (Intel Xeon).", "Our DFT code, r²SCAN single point (16 atoms, 288 k-points): 26 s on 16 vCPUs (AMD EPYC).", "Together these used 34 vCPU-minutes."]}}